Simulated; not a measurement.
{"formula": "TlTaBr6", "space_group": "C2/c", "property": "relaxed structure and formation energy", "method": {"name": "r²SCAN+rVV10", "program": "our DFT code"}, "notes": ["The values with spin–orbit coupling rest on a further run, with no atom moved. All the others leave it out. In our tests on six compounds, our DFT code and VASP differed by 0.01 eV per atom on average in the coupling's effect on the formation energy.", "The hull is built from a list of measured and predicted phases of these elements, in the same method. Most of those were relaxed by a learned potential and then loosely by DFT, which in a few left the potential's cell as it was.", "In our tests the cohesive energies of 22 transition metals missed by 0.4 eV per atom on average, and a compound carries its elements' errors in proportion.", "Without spin–orbit coupling, which lowers free atoms of Tl, Pb, Bi and Po, the cohesive energy is too high.", "A label such as Br1 counts that element's sites, in the structure's order.", "Our list of phases has no other structure of this formula, so none was compared.", "The gap of a halide in r²SCAN+rVV10 is typically 25 to 35% too narrow, by our tests.", "With spin–orbit coupling a gap in r²SCAN+rVV10 is usually too narrow, so it needn't be nearer the real one than the gap without."], "structure": {"cell": {"a": 10.331, "b": 8.988, "c": 11.11, "beta": 87.27}, "sites": [["Tl", "4e", 0, 0.0208, 0.25], ["Ta", "4c", 0.25, 0.25, 0], ["Br", "8f", 0.0267, 0.3232, 0.0762], ["Br", "8f", 0.1855, 0.2852, 0.7852], ["Br", "8f", 0.1848, 0.0207, 0.4958]], "relaxed_in": "r²SCAN+rVV10", "before_relaxation": {"source": "a calculated one from the Alexandria database", "space_group": "C2/c", "cell": {"a": 11.548, "b": 9.127, "c": 11.283, "beta": 90.2}, "sites": [["Tl", "4e", 0, 0.0173, 0.25], ["Ta", "4c", 0.25, 0.25, 0], ["Br", "8f", 0.0602, 0.3313, 0.089], ["Br", "8f", 0.1681, 0.2898, 0.7938], ["Br", "8f", 0.1791, 0.0155, 0.4986]]}}, "values": {"formation_energy_eV_per_atom": -1.049, "energy_above_hull_meV_per_atom": 0, "cohesive_energy_eV_per_atom": 3.5, "band_gap_eV": 1.98, "gap_is_direct": true, "least_direct_gap_eV": 1.98, "density_g_per_cm3": 5.57, "volume_Å3_per_atom": 32.2, "magnetic_order": "none", "formation_energy_with_spin_orbit_eV_per_atom": -1.025, "band_gap_with_spin_orbit_eV": 1.87, "least_direct_gap_with_spin_orbit_eV": 1.87, "dimensions_of_bonding": 3, "is_polar": false, "nearest_neighbours_Å": {"Ta–Br": 2.51, "Tl–Br": 3.34}, "neighbours": {"Tl": "10 Br at 3.34 to 3.69 Å", "Ta": "6 Br (2 at 2.51 and 4 at 2.53 Å) [TaBr₆ octahedron]", "Br1": "1 Ta at 2.51 Å and 1 Tl at 3.34 Å (Ta–Br–Tl 92°)", "Br2": "1 Ta at 2.53 Å and 2 Tl at 3.39 and 3.69 Å", "Br3": "1 Ta at 2.53 Å and 2 Tl at 3.35 and 3.41 Å"}, "lowest_mixture_of_other_formulas": [{"formula": "TaBr5", "space_group": "Pnma", "share_of_atoms": 0.75, "formation_energy_eV_per_atom": -1.05, "structure_is_from": "the Materials Project"}, {"formula": "TlBr", "space_group": "Pm-3m", "share_of_atoms": 0.25, "formation_energy_eV_per_atom": -0.954, "structure_is_from": "the Materials Project"}], "energy_above_that_mixture_meV_per_atom": -23}, "notes_on_the_results": {"notes": ["DFT reaches this structure both by itself and after a learned potential has taken the relaxation's first steps. No distortion of lower symmetry was looked for, except any that an order of spins or orbitals brings, so the crystal may be unstable against one.", "Through its 10 Br, Tl shares faces with 2 Ta, edges with 2 Tl and 2 Ta, and corners with 4 Tl. Through its 6 Br, Ta shares faces with 2 Tl, and edges with 2 Tl.", "The formation energy is relative to hcp Tl, bcc Ta and solid Br₂.", "No moments survive from a start with parallel spins.", "The band gap is direct, at Γ."], "on_the_method": {"known_error": "On compounds with a large volume per atom in our tests, it missed measured formation enthalpies by 0.06 eV per atom and volumes by 1.7% on average. Its competing phases and elements may have used any of our builds. Put on one zero, their energies agreed within 0.13 meV per atom in nine of ten, but about one magnetic run in fifty ended in another state."}}, "run_times": {"relaxation_and_ground_state": ["The learned potential PET-MAD, first guess at the structure, which DFT may not use (16 atoms): 11 s on 4 vCPUs (AMD EPYC).", "Our DFT code, r²SCAN+rVV10 single point, 2 runs (16 atoms): 16 s (16 k-points) and 29 s (18 k-points, spin-polarised) on 4 vCPUs (Intel Xeon).", "Our DFT code, r²SCAN+rVV10 single point (16 atoms, 18 k-points, spin-polarised): 12 s on 16 vCPUs (Intel Xeon).", "Our DFT code, r²SCAN+rVV10 relaxation, 4 runs (16 atoms): from 12 s (16 k-points, 5 steps) to 21 s (18 k-points, 8 steps) on 16 vCPUs (Intel Xeon), summing to 62 s.", "Our DFT code, r²SCAN+rVV10 single point with band energies (16 atoms, 18 k-points, bands at 54 k-points): 14 s on 16 vCPUs (Intel Xeon).", "Our DFT code, r²SCAN+rVV10 single point with band energies (16 atoms, 18 k-points, bands at 5 k-points): 19 s on 4 vCPUs (Intel Xeon).", "Our DFT code, r²SCAN+rVV10+SOC single point with band energies, 2 runs (16 atoms, 16 k-points): 15 s (bands at 10 k-points) and 18 s (with a search for the band edges over many further k-points) on 16 vCPUs (AMD EPYC).", "Together these used 37 vCPU-minutes."]}}